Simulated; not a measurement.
{"formula": "Ta6CrRu5", "space_group": "Cmmm", "property": "electric field gradients and quadrupole couplings", "method": {"name": "r²SCAN", "program": "dft", "known_error": "In our tests on 74 crystals, none a known magnet or with a U, 83 quadrupole couplings lay typically 10% from the measured ones, but small ones can be far off, and in four salts with nearly degenerate d orbitals Fe's Mössbauer splittings were mostly 1.6 to 3 times too large."}, "notes": ["The gradients are for atoms at rest. Vzz is the tensor's principal value of largest size. A coupling is the size of eQVzz/h, for the isotope's tabulated quadrupole moment Q (Stone, IAEA, INDC(NDS)-0833, 2021). A site's number counts its element's sites in the structure's order.", "Spin–orbit coupling is left out, which can move the gradients at and beside Ta. In our tests it moved some heavy elements' by next to nothing, and Bi's in Bi₂Se₃ by over half.", "The gradients are those of the magnetic state, whose order, uneven filling of the orbitals or slight distortion can give a site a gradient or an asymmetry that the structure's symmetry forbids. Where it makes a site's atoms differ, the largest is given. An NQR line leaves out the hyperfine field of that order, which would split it.", "The remaining notes are on the crystal's structure and ground state.", "r²SCAN puts the magnetic metals Cr, Fe and Co too low in energy beside many of their compounds, so one that has been made can seem unstable, most of all where that element is among its competing phases."], "caution": "Some of these results are doubtful; see the notes after them.", "structure": {"cell": {"a": 4.412, "b": 13.267, "c": 6.358}, "sites": [["Ta", "4k", 0, 0, 0.2414], ["Ta", "8n", 0, 0.3377, 0.2459], ["Cr", "2b", 0.5, 0, 0], ["Ru", "2c", 0.5, 0, 0.5], ["Ru", "4i", 0, 0.1699, 0], ["Ru", "4j", 0, 0.1685, 0.5]], "relaxed_in": "r²SCAN", "starting_structure": "a calculated one from the Alexandria database"}, "values": {"sites": {"Ta1": {"Vzz_1e21_V_per_m2": -3.23, "asymmetry": 0.59, "isotope": "181Ta", "quadrupole_coupling_size_MHz": 248, "highest_NQR_line_MHz": 51.2}, "Ta2": {"Vzz_1e21_V_per_m2": -1.74, "asymmetry": 0.04, "isotope": "181Ta", "quadrupole_coupling_size_MHz": 133, "highest_NQR_line_MHz": 28.6}, "Cr": {"Vzz_1e21_V_per_m2": 0.21, "asymmetry": 0.28, "Vzz_axis": "along b", "isotope": "53Cr", "quadrupole_coupling_size_MHz": 0.778, "highest_NQR_line_MHz": 0.394}, "Ru1": {"Vzz_1e21_V_per_m2": -4.83, "asymmetry": 0.28, "isotope": "101Ru", "quadrupole_coupling_size_MHz": 53.7, "highest_NQR_line_MHz": 15.9}, "Ru2": {"Vzz_1e21_V_per_m2": 3.16, "asymmetry": 0.18, "isotope": "101Ru", "quadrupole_coupling_size_MHz": 35.2, "highest_NQR_line_MHz": 10.5}, "Ru3": {"Vzz_1e21_V_per_m2": 0.82, "asymmetry": 0.57, "isotope": "101Ru", "quadrupole_coupling_size_MHz": 9.15, "highest_NQR_line_MHz": 2.6}}}, "ground_state": {"method": "r²SCAN", "program": "dft", "energy_above_hull_meV_per_atom": 52, "magnetic_order": "ferromagnetic", "kind_of_order_is_decided_in_this_method": false}, "notes_on_the_results": {"notes": ["At Cr, a coarser mesh of k-points changes the gradient by 13%.", "By Löwdin's projections, Cr's d orbitals hold 5.36 electrons, and dxy + dx²−y² − (dxz + dyz)/2 − dz² is +0.01, with z along the axis of Vzz. These counts move charge from anions to cations, so they compare only between sites with like neighbours, and to about 0.03 electron. A positive imbalance makes Vzz more positive, but uneven p orbitals, which aren't counted, often outweigh it.", "At Ta1, Ta2, Ru1, Ru2 and Ru3, a coarser mesh of k-points may change the gradient by up to a quarter, or by 0.04 × 10²¹ V/m² where it is small.", "The remaining notes are on the crystal's structure and ground state.", "The magnetic order is undecided, since the lowest states are too close to rank with confidence. DFT often gives a metal weak moments that the real one lacks, so this one's may not be real."]}, "run_times": {"this_property": ["r²SCAN single point with electric field gradients, 2 runs (12 atoms, spin-polarised): 33 s (480 k-points) and 90 s (1,050 k-points) on 16 vCPUs (AMD EPYC).", "r²SCAN single point (12 atoms, 480 k-points, spin-polarised): 62 s on 16 vCPUs (AMD EPYC).", "Together these used 49 vCPU-minutes."]}}